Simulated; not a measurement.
{"formula": "AgZnVO4", "space_group": "I-4", "property": "point defect", "of": {"defect": "Ag vacancy"}, "method": {"name": "r²SCAN supercell at one k-point, searched from several starting structures in PBEsol, corrected for its size, and set against HSE06's band edges", "program": "VASP 6.6.1, with our DFT code for the band edges and the permittivity, and pydefect 0.10.1 for the correction", "known_error": "This sort of defect wasn't checked systematically, but donors' levels deeper than 0.1 eV were 0.4 eV from measured ones on average, and anion vacancies' 0.6 eV, and localised holes were up to 0.8 eV too deep; formation energies were 0.5 eV off for Schottky and Frenkel pairs, nearly all in halides, and a like calculation of neutral oxygen vacancies was 0.8 eV off."}, "notes": ["Charges from +1 to −1 were calculated, in a supercell of 56 atoms whose images lie 10.2 Å apart. There, at one mean-value k-point, away from Γ, VASP relaxed eight defect structures with PBEsol, and then, with r²SCAN, the best at each charge that the defect held. A relaxation stops, often at its first step in the second functional, once it is predicted to gain under 4 meV more in the first or 8 meV in the second, and that gain is counted. One that runs out of steps may have up to 50 meV left. The size correction (after Kumagai and Oba) uses a static permittivity of 7.2 to 9.7 by axis.", "In such a compound of V, HSE06's gap may be too wide as well as too narrow, and the levels' depths err with it. The edges' error also passes into the formation energies of charged states, and of those with a shallow or localised carrier.", "The remaining notes are on the crystal's structure and ground state.", "r²SCAN puts Cu's and Ag's filled d levels too high, so such a compound's gap is typically 0.8 to 1.5 eV too narrow, and can close."], "caution": "Some of these results are doubtful; see the notes after them.", "structure": {"cell": {"a": 5.113, "c": 8.162}, "sites": [["Ag", "2a", 0, 0, 0], ["Zn", "2b", 0, 0, 0.5], ["V", "2c", 0, 0.5, 0.25], ["O", "8g", 0.1582, 0.2746, 0.3704]], "relaxed_in": "r²SCAN", "starting_structure": "a calculated one from the Alexandria database"}, "values": {"host_band_gap_eV": 3.77, "stable_charges": [0, -1], "further_charges_may_be_stable": true, "transition_levels": [{"charges": "0/-1", "above_valence_band_eV": 1.23, "below_conduction_band_eV": 2.53, "kind": "hole localised at the defect"}], "formation_energy_with_fermi_level_at_valence_band_top_eV": {"0": 1.14, "-1": 2.38}, "formation_energy_with_fermi_level_in_mid_gap_eV": 0.5, "growth_for_these_energies": {"chemical_potentials_from_elements_at_0_K_eV": {"Ag": 0.0}, "in_equilibrium_with": ["the phases into which the crystal would decompose, in its place", "elemental Ag", "solid Ag₃VO₄ from the Materials Project", "solid Zn₃V₂O₈ from the Materials Project", "solid Zn₂V₂O₇ from the Materials Project"]}, "unpaired_electrons": {"0": 1, "-1": 0}, "capture_of_a_carrier": {"charge_before": 0, "captures": "electron", "zero_phonon_line_eV": 2.53, "relaxation_energy_eV": 0.92, "mean_phonon_energy_meV": 50, "huang_rhys_factor": null, "classical_barrier_to_nonradiative_capture_eV": 0.7, "emission_peak_if_radiative_eV": 1.61, "emission_width_at_300_K_eV": 0.58}}, "ground_state": {"method": "r²SCAN", "program": "our DFT code", "energy_above_hull_meV_per_atom": 19, "magnetic_order": "none"}, "notes_on_the_results": {"notes": ["Aligned by the mean electrostatic potential, HSE06's valence-band top lies 0.79 eV below r²SCAN's, and its conduction-band bottom 0.55 eV above r²SCAN's, whose gap is 2.43 eV with the supercell's settings. Unless it is said below, a deep level stays put while those edges move, so its depth changes by that edge's shift.", "At the level (0/−1) the hole is localised on a single Ag (one with 4 O neighbours). Its energy is taken from the orbital that it empties, in the distorted cell with that orbital filled, since r²SCAN would spread it out, and moves with the valence-band top from r²SCAN to HSE06. It isn't known whether the defect can turn positive, since no starting structure put a second hole into the first one's distortion.", "At a charge of −1, its 4 nearest O (at first 2.35 Å away) move about 0.1 Å outwards. At a charge of 0 the defect has the localised hole. 59% of its orbital is on one Ag, with 17% in all on two O nearby. The Ag's 4 bonds to O, of 2.34 Å, change by between −0.15 and +0.40 Å. The Ag moves 0.59 Å relative to those neighbours.", "By these energies the crystal can't form from O₂ at 1000 K and 1 bar (−1.10 eV for O), so, of the growths that its competing phases allow, the one that needs the least of that gas is taken, whether or not it is the best. These energies put the crystal 19 meV per atom above its competing phases of other formulas, which is within the functional's error, so it is taken as level with them, which narrows the chemical potentials' range or fixes them.", "At a charge of 0 the defect can capture an electron from the conduction-band bottom, which frees 2.53 eV. The atoms then move, by 8.1 amu^½ Å in mass-weighted distance, and give 0.92 eV to phonons, so the emission peaks at 1.61 eV. Of that relaxation, 0.23 eV is the correction for the cell's size, mostly for the ions' polarisation beyond it. The motion and its forces are only those within the cell. By the forces that set off that motion, the phonons' mean energy is 50 meV, and so the Huang–Rhys factor is 19. That makes the band 0.50 eV wide at half its height in the cold, and 0.58 eV at 300 K. The two states' parabolas cross 0.70 eV up, which is the classical barrier to capture without light. Any error in HSE06's gap passes into these energies. Stiff modes rule the phonons' mean energy, and far softer ones the atoms' motion, so that Huang–Rhys factor can't be trusted. The electron is taken from its band's edge, though by this method it first traps itself in this crystal, by 0.17 eV, which would lower the zero-phonon line by as much. In our tests in GaN, this method's emission peaks were 0.15 to 0.9 eV too low.", "By this method a hole also traps itself in the perfect crystal, by 0.53 eV, so no more than the rest of its depth binds it to the defect.", "With the Fermi level at the valence-band top, the formation energy is 3.20 eV at a charge of +1. By these runs that charge is never stable, and in a larger cell the defect may not keep it.", "With the Fermi level less than 1.39 eV below the conduction-band bottom its energy is below zero, so it would form until it had pushed the Fermi level back."]}, "run_times": {"this_property": ["Our DFT code, r²SCAN single point (7 atoms, 5×5×5 k-mesh): 8 s on 4 vCPUs (Intel Xeon).", "Our DFT code, HSE06 single point with band energies (7 atoms, 5×5×5 k-mesh, bands at 3 k-points): 27 s on 16 vCPUs (AMD EPYC).", "Our DFT code, r²SCAN single point with band energies (7 atoms, 6×6×6 k-mesh, bands at 4 k-points): 11 s on 4 vCPUs (Intel Xeon).", "Our DFT code, r²SCAN DFPT Γ-point phonons, permittivity and Born charges with their ground state (7 atoms, 128 k-points, further k-points of its own for the field's response): 17 s on 16 vCPUs (AMD EPYC).", "pydefect, finite-size charge corrections, 10 runs: 1 to 4 s each on 4 vCPUs, summing to 23 s.", "Its runs, timed or not, include those on the perfect crystal, and any on an element, but not those behind its hull of competing phases."]}}